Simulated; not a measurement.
{"formula": "Cs3Na2I3Cl2", "space_group": "I4/mmm", "property": "Bader charges", "method": {"name": "r²SCAN+rVV10, with Bader's analysis of the density", "program": "our DFT code", "known_error": "In our tests on over 100 crystals, our DFT code's and VASP's mean charges of an element differed by 0.01 e in the median, and by about 0.3 e at most, in perchlorates, where our DFT code's match a calculation with all the electrons."}, "notes": ["A Bader charge is not an oxidation state: in a salt it's usually smaller, and in an alloy it also counts how the atoms share the space.", "Our own script averages the atoms' charges, and gives any maximum of the density on a bond between two like atoms of a non-metal or metalloid to those atoms.", "The values leave out spin–orbit coupling.", "The remaining notes are on the crystal's structure and ground state.", "The gap of a halide in r²SCAN+rVV10 is typically 25 to 35% too narrow, by our tests.", "With spin–orbit coupling a gap in r²SCAN+rVV10 is usually too narrow, so it needn't be nearer the real one than the gap without."], "values": {"mean_charges_e": {"Cs": 0.82, "Na": 0.87, "I": -0.81, "Cl": -0.89}, "mean_basin_volumes_Å3": {"Cs": 42.0, "Na": 9.6, "I": 62.1, "Cl": 39.4}}, "structure": {"cell": {"a": 5.348, "c": 29.375}, "sites": [["Cs", "2a", 0, 0, 0], ["Cs", "4e", 0, 0, 0.3614], ["Na", "4e", 0, 0, 0.2284], ["I", "2b", 0, 0, 0.5], ["I", "4e", 0, 0, 0.1259], ["Cl", "4d", 0, 0.5, 0.25]], "relaxed_in": "r²SCAN+rVV10", "starting_structure": "a calculated one from the Alexandria database"}, "ground_state": {"method": "r²SCAN+rVV10", "program": "our DFT code", "energy_above_hull_meV_per_atom": 70, "magnetic_order": "none"}, "notes_on_the_results": {"notes": ["The basins leave out 2% of the cell, where the density is under 0.001 electrons per bohr³."]}, "run_times": {"this_property": ["Our DFT code, r²SCAN+rVV10 single point with Bader charges (10 atoms, 100 k-points): 11 s on 4 vCPUs (AMD EPYC)."]}}